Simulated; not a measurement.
{"formula": "ZnGaON", "space_group": "P3m1", "property": "effective masses", "method": {"name": "r²SCAN without spin–orbit coupling or phonons, as the bare bands' conductivity masses, averaged over each edge's carriers at 300 K", "program": "The DFT code and BoltzTraP2 26.3.1", "known_error": "Our tests don't cover masses that fail their checks, or that are from a gap under 0.1 eV."}, "notes": ["Carrier masses, by BoltzTraP2 on the DFT code's bands in r²SCAN without spin–orbit coupling, whose gap is 0.06 eV. They are averaged over the carriers in all of a band edge's valleys at 300 K, with one relaxation time. The figures in these notes are only a guide, and aren't given as values.", "Values are capped at 50 mₑ. A heavier mass is only rough, and the interpolation's noise can make it far too light.", "The remaining notes are on the crystal's structure and ground state.", "The gap of an oxide of Zn, Cd, In or tetravalent Sn in r²SCAN is often half the real one."], "caution": "Some of these results are doubtful; see the notes after them.", "values": {"electron_mass_mₑ": null, "hole_mass_mₑ": null}, "structure": {"cell": {"a": 6.453, "c": 10.383}, "sites": [["Zn", "1a", 0, 0, 0], ["Zn", "1b", "1/3", "2/3", 0.2636], ["Zn", "3d", 0.495, 0.505, 0.5203], ["Zn", "3d", 0.8291, 0.1709, 0.7664], ["Ga", "1a", 0, 0, 0.5094], ["Ga", "1b", "1/3", "2/3", 0.7604], ["Ga", "3d", 0.5055, 0.4945, 0.0015], ["Ga", "3d", 0.8358, 0.1642, 0.2509], ["O", "1a", 0, 0, 0.8085], ["O", "1b", "1/3", "2/3", 0.0708], ["O", "3d", 0.5079, 0.4921, 0.3136], ["O", "3d", 0.8398, 0.1602, 0.5585], ["N", "1a", 0, 0, 0.3205], ["N", "1b", "1/3", "2/3", 0.5727], ["N", "3d", 0.4947, 0.5053, 0.8215], ["N", "3d", 0.83, 0.17, 0.0708]], "relaxed_in": "r²SCAN", "starting_structure": "a calculated one from the Open Quantum Materials Database"}, "ground_state": {"method": "r²SCAN", "program": "dft", "energy_above_hull_meV_per_atom": 93, "magnetic_order": "none"}, "notes_on_the_results": {"notes": ["Electrons, whose edge lies at Γ: 0.099 mₑ in the ab plane and 0.20 along c, with a harmonic mean of 0.12. Their density-of-states mass, with all bands and valleys, is 0.10 mₑ. At the edge's own wavevector, the next band lies 2.30 eV higher. Among the states within 0.1 eV of the edge, that vertical distance falls to about 2.11 eV.", "Holes, whose edge lies at A: 0.90 mₑ in the ab plane and 74 along c, with a harmonic mean of 1.35. Their band comes within 0.02 eV of that edge at Γ, where the gap counts as direct. Their density-of-states mass, with all bands and valleys, is 3.61 mₑ. Two bands meet at the edge, to within 5 meV.", "With a gap under 0.1 eV the masses are unsure, since a slight error in the levels could close it, or change a light mass greatly.", "The remaining notes are on the crystal's structure and ground state.", "The crystal lies 93 meV per atom above another structure of this formula, one from our own calculations in space group P3m1 too but with its atoms arranged differently."]}, "run_times": {"this_property": ["r²SCAN single point with band energies, 7 runs (32 atoms, 144 k-points): from 11 s (bands at 1 k-point) to 2.0 min (bands at 320 k-points) on 16 vCPUs, summing to 6.8 min.", "BoltzTraP2, band interpolation and Boltzmann transport (32 atoms, 3 bands, 333 irreducible k-points): 9 s on 4 vCPUs (Intel Xeon).", "Together these used 1.8 vCPU-hours."]}}